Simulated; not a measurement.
{"formula": "Cs3Pr2SmSe6", "space_group": "C2/m", "property": "relaxed structure and formation energy", "method": {"name": "r²SCAN+rVV10", "program": "our DFT code"}, "notes": ["A learned potential took the relaxation's first steps, and DFT finished it. No distortion of lower symmetry was looked for, except any that an order of spins or orbitals brings, so the crystal may be unstable against one.", "The hull is built from a list of measured and predicted phases of these elements, in the same method. Most of those were relaxed by a learned potential and then loosely by DFT, which in a few left the potential's cell as it was.", "A label such as Cs1 counts that element's sites, in the structure's order.", "The formation energy is relative to bcc Cs, double hcp Pr, rhombohedral Sm and trigonal Se.", "Our list of phases has no other structure of this formula, so none was compared.", "Pr and Sm are calculated as trivalent, with their 4f electrons held in the core, so those moments and levels are left out. Their PAW files are pslibrary's, regenerated with an added f projector that was set by agreement with VASP.", "Holding 4f in the core leaves false steps in formation energy from one lanthanide to the next. The energy above the hull mostly cancels these steps. A frozen 4f shell overstates the lanthanides' contraction. In our r²SCAN tests against measured cells, insulators' volumes were typically 2% too large with Pr or Nd and 1 to 2% too small with Dy to Tm, against 0.5% too large with Y, La or Lu. Sm's empty 4f level may really lie below the conduction band, and narrow the gap.", "The gap in r²SCAN+rVV10 is usually too narrow, unless a real 4f level lies inside it."], "values": {"formation_energy_eV_per_atom": -2.027, "energy_above_hull_meV_per_atom": 2, "band_gap_eV": 2.09, "gap_is_direct": false, "least_direct_gap_eV": 2.42, "density_g_per_cm3": 5.27, "volume_Å3_per_atom": 34.25, "magnetic_order_without_4f_moments": "none", "dimensions_of_bonding": 3, "is_polar": false, "nearest_neighbours_Å": {"Sm–Se": 2.95, "Pr–Se": 3.0, "Cs–Se": 3.58}, "neighbours": {"Cs1": "6 Se (4 at 3.58 and 2 at 3.62 Å)", "Cs2": "6 Se (2 at 3.58, 2 at 3.59 and 2 at 3.61 Å)", "Pr": "6 Se at 3.00 Å [PrSe₆ octahedron, angles 85 to 94°]", "Sm": "6 Se at 2.95 Å [SmSe₆ octahedron, angles 87 to 93°]", "Se1": "1 Sm at 2.95 Å, 2 Pr at 3.00 Å and 3 Cs (2 at 3.59 and 1 at 3.62 Å)", "Se2": "1 Sm at 2.95 Å, 2 Pr at 3.00 Å and 3 Cs (2 at 3.58 and 1 at 3.61 Å)"}, "lowest_mixture_of_other_formulas": [{"formula": "CsPrSe2", "space_group": "P6_3/mmc", "share_of_atoms": 0.667, "formation_energy_eV_per_atom": -2.025, "structure_is_by_analogy": true}, {"formula": "CsSmSe2", "space_group": "R-3m", "share_of_atoms": 0.333, "formation_energy_eV_per_atom": -2.04, "structure_is_by_analogy": true}], "energy_above_that_mixture_meV_per_atom": 2}, "structure": {"cell": {"a": 7.541, "b": 13.061, "c": 8.716, "beta": 106.76}, "sites": [["Cs", "2a", 0, 0, 0], ["Cs", "4g", 0, 0.3321, 0], ["Pr", "4h", 0, 0.1665, 0.5], ["Sm", "2d", 0, 0.5, 0.5], ["Se", "4i", 0.2363, 0, 0.6928], ["Se", "8j", 0.2282, 0.3359, 0.6923]], "relaxed_in": "r²SCAN+rVV10", "before_relaxation": {"source": "a calculated one from the Alexandria database", "space_group": "C2/m", "cell": {"a": 7.635, "b": 13.222, "c": 8.789, "beta": 106.85}, "sites": [["Cs", "2a", 0, 0, 0], ["Cs", "4g", 0, 0.3323, 0], ["Pr", "4h", 0, 0.1666, 0.5], ["Sm", "2d", 0, 0.5, 0.5], ["Se", "4i", 0.235, 0, 0.691], ["Se", "8j", 0.2279, 0.3356, 0.6906]]}}, "notes_on_the_results": {"notes": ["Through its 6 Se, Pr shares edges with 3 Pr and 3 Sm. Through its 6 Se, Sm shares edges with 6 Pr. That count leaves out Cs.", "No moments survive from a start with parallel spins.", "The band gap is indirect, from Γ to the zone-boundary point k = (0, 1, 0). The least direct gap lies at a point near k = (0.5, 0.39, −0.5). Here k is in the reciprocal axes of the conventional cell."], "on_the_method": {"known_error": "On compounds with a large volume per atom in our tests, it missed measured formation enthalpies by 0.06 eV per atom and volumes by 1.7% on average. Its competing phases and elements may have used any of our builds. Put on one zero, their energies agreed within 0.13 meV per atom in nine of ten, but about one magnetic run in fifty ended in another state."}}, "run_times": {"relaxation_and_ground_state": ["The learned potential PET-OMat, first guess at the structure, which DFT may not use (12 atoms): 11 s on 4 vCPUs (Intel Xeon).", "Our DFT code, r²SCAN+rVV10 single point (12 atoms, 3×3×3 k-mesh, spin-polarised): 28 s on 4 vCPUs (Intel Xeon).", "Our DFT code, r²SCAN+rVV10 single point (12 atoms, 100 k-points): 15 s on 16 vCPUs (Intel Xeon).", "Our DFT code, r²SCAN+rVV10 relaxation (12 atoms, 3×3×3 k-mesh, 4 steps): 9 s on 16 vCPUs (Intel Xeon).", "Our DFT code, r²SCAN+rVV10 single point with band energies, 3 runs (12 atoms, 3×3×3 k-mesh): from 12 s (bands at 36 k-points) to 20 s (bands at 51 k-points) on 16 vCPUs (Intel Xeon), summing to 51 s.", "Together these used 23 vCPU-minutes."]}}